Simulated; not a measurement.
{"material": "amorphous Zr₅₀Hf₂₅Y₂₅ oxide", "nominal_atomic_percent": {"Hf": 8.7, "O": 65.22, "Y": 8.7, "Zr": 17.39}, "how_its_cells_were_made": "The learned potential PET-MAD-S 1.6 cooled 6 melts of about 100 atoms (starting temperature 4200 to 4500 K) at 93 to 890 K/ps, with its pressure corrected to DFT's, to 45% of their starting temperature, and then to 300 K in a few ps. VASP, in r²SCAN+rVV10 without spin, then relaxed each glass's atoms and volume at 0 K. Springs kept the hot anions from pairing. So fast a quench leaves more disorder than a real glass has, and the composition may really crystallise or unmix.", "cells": 6, "density": {"method": "The volume that VASP's r²SCAN+rVV10 gave after the learned potential's quench.", "known_error": "It was 4% from the measured density (root mean square) in 45 oxide glasses and dense films.", "g_per_cm3": 6.46}, "thermal_conductivity": {"method": "Calculated by the harmonic theory of Allen and Feldman, in r²SCAN+rVV10 without spin, by our plane-wave PAW DFT code. That relaxed each cell's atoms again at its volume, to 0.003 eV/Å, and found its force constants by perturbation theory, at 500 eV and Γ. They were interpolated to 4×4×4 wavevectors, with the long-ranged forces of the Born charges. A mode's diffusivity sums its couplings to the others by the heat flux, and we gave that sum's delta function a Gaussian's standard deviation of 1.1 meV, which is four spacings of the lower half of the modes. The modes have Bose–Einstein statistics, and the structure is frozen at every temperature. Anharmonicity, the long free paths of sound waves, any electrons' heat and a film's interfaces are left out.", "known_error": "It usually reads low, and it failed its check on films. For about 55 bulk oxide glasses at room temperature, it gave a median 0.8 of the measured value, and 0.65 to 1.1 for eight in ten. About a quarter of those were measured as diffusivities, which we multiplied by our own heat capacities. For 19 oxide and nitride films the median was 0.8 too, but that range was 0.5 to 1.6, and it predicted the changes between one laboratory's films no better than assuming none. In–Zn and In–Ga–Zn oxides read 0.45 to 0.75, and no oxide of Hf or Zr could be checked. Other temperatures are nearly unchecked, and the cold values can be much lower still, as Si₃N₄'s was at 100 K.", "numerical_tests": "In tests on three to fourteen oxide cells each, other k-points, a higher cutoff or HSE06 moved the value at 300 K by under 2%. Twice the atoms moved Al₂O₃'s by 2%, and SiO₂'s by −1 ± 8%. VASP's force constants, with our own sum, agreed within 3% in two cells.", "at_300_k_w_per_m_k": 0.931, "its_standard_error_over_the_cells": 0.01, "by_cell_at_300_k_w_per_m_k": {"1": 0.949, "2": 0.979, "3": 0.942, "4": 0.899, "5": 0.933, "6": 0.884}, "thermal_diffusivity_at_300_k_mm2_per_s": 0.372, "by_temperature_w_per_m_k": {"100 K": 0.451, "150 K": 0.639, "200 K": 0.773, "250 K": 0.866, "300 K": 0.931, "400 K": 1.01, "500 K": 1.05, "600 K": 1.08}}, "minimum_thermal_conductivity": {"method": "Cahill and Pohl's formula, for comparison, with the speeds of sound from Voigt's averages of VASP's r²SCAN+rVV10 elastic constants. For those a learned potential proposed how the ions follow a strain.", "known_error": "For about 75 oxides and nitrides, the value at 300 K was a median 1.0 times the measured one, and 0.7 to 1.6 for eight in ten. Such cells' Young's moduli average about a fifth under the measured ones, so the speeds are probably a tenth low.", "longitudinal_and_transverse_speeds_km_per_s": [5.48, 2.81], "at_300_k_w_per_m_k": 0.99, "at_high_temperature_w_per_m_k": 1.1}, "thermodynamics": {"method": "Our harmonic sums over the same r²SCAN+rVV10 modes of our DFT code, at constant volume.", "known_error": "They weren't checked against measurements. They leave out anharmonicity, expansion, the glass transition and the configurational entropy.", "heat_capacity_j_per_g_k": {"100 K": 0.155, "150 K": 0.24, "200 K": 0.305, "250 K": 0.353, "300 K": 0.387, "400 K": 0.429, "500 K": 0.453, "600 K": 0.467}, "vibrational_entropy_at_300_k_j_per_k_and_mole_of_atoms": 19.8, "zero_point_energy_mev_per_atom": 66.0}, "vibrations": {"method": "Our sums over the same harmonic r²SCAN+rVV10 modes and Allen–Feldman diffusivities of our DFT code, with the cells pooled. A participation ratio is 1 where all atoms share a mode's energy equally.", "known_error": "They weren't checked against measurements. In four cells of various glasses, VASP's wavenumbers agreed within about 5 cm⁻¹ (root mean square). So small a cell describes the lowest band poorly, and overstates a localised mode's participation ratio.", "columns": ["per cent of the modes", "their mean diffusivity in mm²/s", "per cent of the conductivity at 300 K", "their mean participation ratio at Γ", "per cent of the infrared intensity at Γ, by the Born charges of every cell"], "by_wavenumber_per_cm": {"0 to 50": [1.5, 0.989, 5.0, 0.2, 0.1], "50 to 100": [6.3, 0.564, 12.3, 0.24, 1.0], "100 to 150": [9.5, 0.443, 14.3, 0.27, 1.6], "150 to 200": [9.1, 0.423, 12.7, 0.35, 3.9], "200 to 250": [9.0, 0.374, 10.7, 0.39, 8.3], "250 to 300": [8.8, 0.326, 8.7, 0.42, 12.3], "300 to 350": [8.1, 0.309, 7.2, 0.4, 17.4], "350 to 400": [7.6, 0.329, 6.7, 0.37, 16.4], "400 to 450": [7.9, 0.316, 6.2, 0.36, 13.8], "450 to 500": [7.4, 0.305, 5.2, 0.35, 9.5], "500 to 550": [7.0, 0.275, 4.1, 0.33, 6.2], "550 to 600": [5.4, 0.266, 2.8, 0.29, 3.6], "600 to 650": [3.6, 0.258, 1.6, 0.27, 2.1], "650 to 700": [3.4, 0.255, 1.4, 0.27, 1.5], "700 to 750": [3.5, 0.211, 1.0, 0.21, 1.2], "750 to 800": [1.6, 0.115, 0.2, 0.1, 0.7], "800 to 850": [0.4, 0.048, 0.0, 0.04, 0.3]}}, "dielectric_response": {"method": "Perturbation theory in r²SCAN+rVV10 by our DFT code, on a shifted 2×2×2 mesh, with the ions' part from the harmonic modes at Γ. One soft mode can dominate that part in a cell, so these are medians over every cell.", "known_error": "These weren't themselves checked against measurements. In 356 oxide cells both constants were a median 2% above those of a method in VASP, whose static constant erred by about 25% against measured oxides. That one was 1.6 to 1.8 times too high for five of nine films with much La or Zr, and only 0.4 to 0.6 of the four highest measured constants, those of Nb₂O₅, SrTa₂O₆, LaLuO₃ and a bismuth borate.", "electronic_dielectric_constant": 4.46, "static_dielectric_constant": 22.0, "mean_born_charges_e": {"Hf": 4.94, "O": -2.53, "Y": 3.9, "Zr": 5.05}}, "notes_on_the_results": {"remarks": ["3 of the 6 melts showed Bragg peaks at first, and ended amorphous only when cooled again, faster."]}, "run_times": ["r²SCAN+rVV10 relaxation, perturbation theory with a field and Allen–Feldman sums in our DFT code, 6 runs (98 to 103 atoms): 619 to 1,120 s each on 16 vCPUs (AMD EPYC)."]}